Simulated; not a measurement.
{"formula": "InGa3Se4", "space_group": "P6_3mc", "property": "point defect", "of": {"defect": "Se vacancy", "site": ["Se", "2b", "1/3", "2/3", 0.4577]}, "method": {"name": "r²SCAN+rVV10 supercell at one k-point, searched from several starting structures in PBEsol, corrected for its size, and set against HSE06's band edges", "program": "VASP 6.6.1, with our DFT code for the band edges and the permittivity, and pydefect 0.10.1 for the correction", "known_error": "Seven anion vacancies' levels were 0.6 eV from measured ones on average; formation energies were 0.5 eV off for Schottky and Frenkel pairs, nearly all in halides, and a like calculation of neutral oxygen vacancies was 0.8 eV off."}, "notes": ["The remaining notes are on the crystal's structure and ground state.", "The gap in r²SCAN+rVV10 is typically 20 to 30% too narrow, by our tests."], "caution": "Some of these results are doubtful; see the notes after them.", "values": {"host_band_gap_eV": 1.55, "stable_charges": [0, -1], "further_charges_may_be_stable": true, "transition_levels": [{"charges": "0/-1", "above_valence_band_eV": 1.32, "below_conduction_band_eV": 0.23}], "formation_energy_with_fermi_level_at_valence_band_top_eV": {"0": 0.42, "-1": 1.75}, "formation_energy_with_fermi_level_in_mid_gap_eV": 0.42, "growth_for_these_energies": {"favours_the_defect": "most", "chemical_potentials_from_elements_at_0_K_eV": {"Se": -1.31}, "in_equilibrium_with": ["the phases into which the crystal would decompose, in its place", "elemental In", "solid InSe from the Materials Project"]}, "opposite_growth": {"chemical_potentials_from_elements_at_0_K_eV": {"Se": -0.81}, "in_equilibrium_with": ["the phases into which the crystal would decompose, in its place", "solid GaSe from the Materials Project", "solid InSe from the Materials Project", "solid InGaSe₃ from the Materials Project"], "adds_to_formation_energy_eV": 0.5}, "unpaired_electrons": {"0": 0, "-1": 1}, "capture_of_a_carrier": {"charge_before": -1, "captures": "hole", "zero_phonon_line_eV": 1.32, "relaxation_energy_eV": 0.29, "mean_phonon_energy_meV": 18, "huang_rhys_factor": 15.9, "classical_barrier_to_nonradiative_capture_eV": 0.92, "emission_peak_if_radiative_eV": 1.03, "emission_width_at_300_K_eV": 0.29}}, "structure": {"cell": {"a": 3.814, "c": 32.636}, "sites": [["In", "2a", 0, 0, 0], ["Ga", "2a", 0, 0, 0.08], ["Ga", "2b", "1/3", "2/3", 0.249], ["Ga", "2b", "1/3", "2/3", 0.3236], ["Se", "2a", 0, 0, 0.2143], ["Se", "2a", 0, 0, 0.3581], ["Se", "2b", "1/3", "2/3", 0.4577], ["Se", "2b", "1/3", "2/3", 0.6148]], "relaxed_in": "r²SCAN+rVV10", "starting_structure": "a calculated one, made by putting other elements into a structure from the Materials Project or the Crystallography Open Database and relaxing it with the learned potential PET-OMat"}, "ground_state": {"method": "r²SCAN+rVV10", "program": "our DFT code", "energy_above_hull_meV_per_atom": 19, "magnetic_order": "none"}, "notes_on_the_results": {"notes": ["Charges from +2 to −2 were calculated, in a supercell of 144 atoms whose images lie 11.4 Å apart. There, at one mean-value k-point, away from Γ, VASP relaxed 16 defect structures with PBEsol, and then, with r²SCAN+rVV10, the best at each charge that the defect held. A relaxation stops, often at its first step in the second functional, once it is predicted to gain under 4 meV more in the first or 8 meV in the second, and that gain is counted. One that runs out of steps may have up to 50 meV left. The size correction (after Kumagai and Oba) uses a static permittivity taken as 6.5 to 10.6 by axis. In our DFT code's perturbation theory with r²SCAN a polar vibration is too near zero in frequency to fix the permittivity, and that vibration is taken as real and very soft. Of three sites it is on the one that is lowest at a charge of 0, by 1.47 and 1.47 eV in PBEsol. Its other charges were started only there, and on another site its levels may differ. Of the four sites that Se has, only three were calculated.", "Aligned by the mean electrostatic potential, HSE06's valence-band top lies 0.18 eV below r²SCAN+rVV10's, and its conduction-band bottom 0.24 eV above r²SCAN+rVV10's, whose gap is 1.12 eV with the supercell's settings. Unless it is said below, a deep level stays put while those edges move, so its depth changes by that edge's shift.", "It isn't clear whether one of its orbitals shifts with a band edge from r²SCAN to HSE06, which leaves its level (−1/−2) unsettled.", "At a charge of 0, its 3 nearest In (at first 2.60 Å away) move about 0.3 Å inwards. At a charge of −1, with one unpaired electron and 51% of the atoms' spin on two In and two Ga, its 3 nearest In (at first 2.60 Å away) move about 0.35 Å inwards. At a charge of −2, its 3 nearest In (at first 2.60 Å away) move by 0.3 to 0.5 Å inwards.", "These energies put the crystal 19 meV per atom above its competing phases of other formulas, which is within the functional's error, so it is taken as level with them, which narrows the chemical potentials' range or fixes them.", "At a charge of −1 the defect can capture a hole from the valence-band top, which frees 1.32 eV. The atoms then move, by 6.8 amu^½ Å in mass-weighted distance, and give 0.29 eV to phonons, so the emission peaks at 1.03 eV. Of that relaxation, 0.05 eV is the correction for the cell's size, mostly for the ions' polarisation beyond it. The motion and its forces are only those within the cell. By the forces that set off that motion, the phonons' mean energy is 18 meV, and so the Huang–Rhys factor is 16. That makes the band 0.17 eV wide at half its height in the cold, and 0.29 eV at 300 K. The two states' parabolas cross 0.92 eV up, which is the classical barrier to capture without light. Any error in HSE06's gap passes into these energies. Stiff modes rule the phonons' mean energy, so the Huang–Rhys factor is a lower bound. In our tests in GaN, this method's emission peaks were 0.15 to 0.9 eV too low.", "The energy at a charge of −2 turns on whether one of its orbitals shifts with a band edge from r²SCAN to HSE06, so neither that nor its levels are settled. Whether a charge more negative than −1 is stable isn't known, since that turns on an energy that this method can't give.", "These numbers aren't settled, and are only for information. With the Fermi level at the valence-band top, the formation energy came out at 3.08 eV at a charge of −2. Counted from the valence-band top, the runs put the level (−1/−2) at 1.34 eV.", "The level (0/−1) lies inside r²SCAN's own conduction band, and would leave the gap if it moved with that edge to HSE06's."]}, "run_times": {"this_property": ["Our DFT code, r²SCAN single point, 2 runs (16 atoms): 16 s (36 k-points) and 46 s (200 k-points) on 4 vCPUs (AMD EPYC).", "Our DFT code, r²SCAN single point with band energies (16 atoms, 36 k-points, bands at 42 k-points): 21 s on 16 vCPUs (AMD EPYC).", "Our DFT code, r²SCAN single point with band energies (16 atoms, 36 k-points, bands at 3 k-points): 16 s on 4 vCPUs (AMD EPYC).", "Our DFT code, HSE06 single point with band energies (16 atoms, 49 k-points, bands at 2 k-points): 2.1 min on 16 vCPUs (Intel Xeon).", "Our DFT code, r²SCAN single point with band energies (16 atoms, 64 k-points, bands at 4 k-points): 37 s on 4 vCPUs (Intel Xeon).", "Our DFT code, r²SCAN DFPT Γ-point phonons, permittivity and Born charges with their ground state (16 atoms, 64 k-points, 128-point k-mesh for the density and further k-points of its own for the field's response): 3.9 min on 16 vCPUs (Intel Xeon).", "pydefect, finite-size charge corrections, 14 runs: 2 to 5 s each on 4 vCPUs, summing to 45 s.", "Its runs, timed or not, include those on the perfect crystal, and any on an element, but not those behind its hull of competing phases."]}}